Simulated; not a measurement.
{"formula": "ScNbC2", "space_group": "P6_3/mmc", "property": "Bader charges", "method": {"name": "r²SCAN, with Bader's analysis of the density", "program": "our DFT code", "known_error": "In our tests on over 100 crystals, our DFT code's and VASP's mean charges of an element differed by 0.01 e in the median, and by about 0.3 e at most, in perchlorates, where our DFT code's match a calculation with all the electrons."}, "notes": ["A Bader charge is not an oxidation state: in a salt it's usually smaller, and in an alloy it also counts how the atoms share the space.", "Our own script averages the atoms' charges, and gives any maximum of the density on a bond between two like atoms of a non-metal or metalloid to those atoms.", "Electrons between the atoms, as in an electride, count as an atom's unless the density has a maximum there."], "values": {"mean_charges_e": {"Sc": 1.7, "Nb": 1.83, "C": -1.76}, "mean_basin_volumes_Å3": {"Sc": 9.0, "Nb": 11.5, "C": 13.3}}, "structure": {"cell": {"a": 3.228, "c": 10.437}, "sites": [["Sc", "2a", 0, 0, 0], ["Nb", "2c", "1/3", "2/3", 0.25], ["C", "4f", "1/3", "2/3", 0.6316]], "relaxed_in": "r²SCAN", "starting_structure": "a calculated one from the Alexandria database"}, "ground_state": {"method": "r²SCAN", "program": "our DFT code", "energy_above_hull_meV_per_atom": 118, "magnetic_order": "none"}, "notes_on_the_results": {"notes": ["The remaining notes are on the crystal's structure and ground state.", "The crystal lies 118 meV per atom above another structure of this formula, one from OQMD in space group R-3m."]}, "run_times": {"this_property": ["Our DFT code, r²SCAN single point with Bader charges (8 atoms, 1,125 k-points): 12 s on 4 vCPUs (AMD EPYC)."]}}